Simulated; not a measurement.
{"formula": "SbSeCl9", "space_group": "P2_1/m", "property": "Bader charges", "method": {"name": "r²SCAN+rVV10, with Bader's analysis of the density", "program": "our DFT code", "known_error": "In our tests on over 100 crystals, our DFT code's and VASP's mean charges of an element differed by 0.01 e in the median, and by about 0.3 e at most, in perchlorates, where our DFT code's match a calculation with all the electrons."}, "notes": ["Sites are numbered by element in the order of the structure's list, and are given only where an element's atoms differ by 0.05 e or more.", "A Bader charge is not an oxidation state: in a salt it's usually smaller, and in an alloy it also counts how the atoms share the space.", "Our own script averages the atoms' charges, and gives any maximum of the density on a bond between two like atoms of a non-metal or metalloid to those atoms.", "The values leave out spin–orbit coupling.", "The remaining notes are on the crystal's structure and ground state.", "Only estimates put some other structures of this formula higher, so one may still be lower. They rest on stored DFT results in our DFT code's r²SCAN+D4, shifted by a fit to the scale of our DFT code's r²SCAN+rVV10. Only the shift depends on structures that a learned potential relaxed.", "In a crystal of molecules, the gap in r²SCAN+rVV10 was typically 35 to 45% narrower than by G₀W₀ in our tests."], "values": {"mean_charges_e": {"Sb": 2.35, "Se": 1.33, "Cl": -0.41}, "charges_of_unlike_sites_e": {"Cl1": -0.5, "Cl2": -0.23, "Cl3": -0.5, "Cl4": -0.25, "Cl5": -0.49, "Cl6": -0.48, "Cl7": -0.49, "Cl8": -0.49, "Cl9": -0.24, "Cl10": -0.49, "Cl11": -0.5, "Cl12": -0.24}, "mean_basin_volumes_Å3": {"Sb": 12.3, "Se": 14.6, "Cl": 29.8}}, "structure": {"cell": {"a": 9.247, "b": 10.643, "c": 12.333, "beta": 102.84}, "sites": [["Sb", "2e", 0.0226, 0.25, 0.3793], ["Sb", "2e", 0.6601, 0.25, 0.825], ["Se", "2e", 0.0637, 0.25, 0.8823], ["Se", "2e", 0.6205, 0.25, 0.3187], ["Cl", "2e", 0.1562, 0.25, 0.2376], ["Cl", "2e", 0.1756, 0.25, 0.7465], ["Cl", "2e", 0.5061, 0.25, 0.6452], ["Cl", "2e", 0.503, 0.25, 0.1457], ["Cl", "2e", 0.832, 0.25, 0.0066], ["Cl", "2e", 0.8601, 0.25, 0.5109], ["Cl", "4f", 0.1455, 0.5922, 0.7252], ["Cl", "4f", 0.1674, 0.0906, 0.4809], ["Cl", "4f", 0.1777, 0.0949, 0.9785], ["Cl", "4f", 0.1816, 0.5916, 0.2314], ["Cl", "4f", 0.4775, 0.5896, 0.1121], ["Cl", "4f", 0.4923, 0.5946, 0.6224]], "relaxed_in": "r²SCAN+rVV10", "starting_structure": "a calculated one from the Materials Project"}, "ground_state": {"method": "r²SCAN+rVV10", "program": "our DFT code", "energy_above_hull_meV_per_atom": 0, "magnetic_order": "none"}, "run_times": {"this_property": ["Our DFT code, r²SCAN+rVV10 single point with Bader charges (44 atoms, 36 k-points): 84 s on 16 vCPUs (Intel Xeon)."]}}